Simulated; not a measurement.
{"formula": "PaSeBr", "space_group": "Pmmn", "property": "magnetic ground state among collinear orders", "method": {"name": "r²SCAN+rVV10", "program": "dft", "known_error": "On compounds of Ce, Yb and the actinides in our tests, it told rightly whether a magnet has a net moment or is an antiferromagnet in 29 of 41, and gave moments to 30 of 43 that have no magnetic order. Its competing phases and elements may have used any of our builds. Put on one zero, their energies agreed within 0.13 meV per atom in nine of ten, but about one magnetic run in fifty ended in another state."}, "notes": ["The moments are spins alone, and a site's is that within a sphere whose radius is about 0.4 of its atom's shortest bond.", "The values with spin–orbit coupling rest on a further run, with no atom moved and the spins started along c. All the others leave it out.", "Few compounds of Pa have been made, so a missing competing phase is likelier than usual.", "A partly filled 5f shell has several states in r²SCAN, and a calculation can end in one that is up to 0.1 eV per atom above the lowest, with another gap and another ranking of the magnetic orders.", "The moments on protactinium are the spins alone, without the orbital moment, which opposes the spin and is usually as large or larger. The real moments on protactinium, and their order, may be quite different, or they may vanish.", "r²SCAN puts the filled 5f levels of protactinium too high and the empty ones too low, which can close a gap.", "Without a U, r²SCAN+rVV10 can turn an insulating oxide or halide with moments into a metal.", "r²SCAN+rVV10 can give a metal moments that are too large, or that the real one lacks, and can choose the wrong order."], "caution": "Some of these results are doubtful; see the notes after them.", "values": {"magnetic_order": "antiferromagnetic", "kind_of_order_is_decided_in_this_method": true, "net_moment_μB_per_formula_unit": 0.0, "site_moments_μB": {"Pa": [1.03, -1.03]}, "with_spin_orbit": {"sizes_of_spin_moments_μB": {"Pa": 0.94}}, "without_it_on_the_same_k_points": {"sizes_of_spin_moments_μB": {"Pa": 1.05}}, "list_of_orders": [{"order": "spins opposed in none of the Pa–Pa pairs at 3.85 Å, none at 4.02 Å, none at 5.66 Å and all at 7.03 Å", "energy_meV_per_magnetic_atom": -1.5}, {"order": "parallel spins", "energy_meV_per_magnetic_atom": 0}, {"order": "the ground state's order (spins opposed in none of the Pa–Pa pairs at 3.85 Å, half at 4.02 Å, all at 5.66 Å and half at 7.03 Å)", "energy_meV_per_magnetic_atom": 6.6}, {"order": "spins opposed in none of the Pa–Pa pairs at 3.85 Å, all at 4.02 Å, none at 5.66 Å and none at 7.03 Å (0.8 μB on Pa)", "energy_meV_per_magnetic_atom": 32}]}, "structure": {"origin_choice": 2, "cell": {"a": 3.802, "b": 5.659, "c": 8.33}, "sites": [["Pa", "2a", 0.25, 0.25, 0.13], ["Se", "2b", 0.25, 0.75, 0.1355], ["Br", "2b", 0.25, 0.75, 0.6097]], "relaxed_in": "r²SCAN+rVV10", "starting_structure": "a calculated one from the Alexandria database"}, "ground_state": {"method": "r²SCAN+rVV10", "program": "dft", "energy_above_hull_meV_per_atom": 96}, "notes_on_the_results": {"notes": ["By their coarse meshes of k-points, the list's energies can be several meV off.", "The crystal's relaxation began in space group P2_1/m with 6 atoms in the primitive cell, and ended within 0.03 Å of the higher symmetry of space group Pmmn.", "Spins are parallel out to 3.80 Å, and opposed in half of the Pa–Pa pairs at 4.04 Å and in all at 5.66 Å. The spins form alternating (012) layers, 3.4 Å apart. The pairs that Se bridges at over 140° are Pa–Se–Pa at 5.66 Å (178°), all opposed.", "This is the lowest state found from 15 collinear starts. The list's distances and energies, per Pa, are from rougher runs with fewer k-points, on the structure relaxed from parallel spins. With the two compared states relaxed and with the full k-points, this state lies 7.3 meV per Pa below parallel spins. The order that is lowest in the list ends 5.9 meV per Pa above this one. The list leaves out further states, from +32 up.", "In its magnetic order, a distortion strains the crystal by up to 1.1% and shifts atoms by up to 0.06 Å, which is averaged out in the structure that is given."]}}